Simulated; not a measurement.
{"formula": "Ca2CrO4Cl", "space_group": "Pbcm", "property": "magnetic ground state among collinear orders", "method": {"name": "r²SCAN+U (U = 1 eV on Cr)", "program": "dft", "known_error": "On oxides and halides with a U in our tests, it told rightly whether a magnet has a net moment or is an antiferromagnet in 158 of 184, missed measured ordered moments by 0.3 μB on average, and gave an order to 10 of 11 that really have none. Its competing phases and elements may have used one too. Put on one zero, their energies agreed within 0.13 meV per atom in nine of ten, but about one magnetic run in fifty ended in another state."}, "notes": ["The moments are spins alone, and a site's is that within a sphere whose radius is about 0.4 of its atom's shortest bond."], "caution": "Some of these results are doubtful; see the notes after them.", "structure": {"cell": {"a": 6.238, "b": 7.099, "c": 10.962}, "sites": [["Ca", "4c", 0.1192, 0.25, 0], ["Ca", "4d", 0.3602, 0.5294, 0.25], ["Cr", "4c", 0.6227, 0.25, 0], ["Cl", "4d", 0.0254, 0.8261, 0.25], ["O", "8e", 0.2104, 0.5693, 0.0333], ["O", "8e", 0.4565, 0.2368, 0.6227]], "relaxed_in": "r²SCAN+U (U = 1 eV on Cr)", "starting_structure": "a measured one from the Crystallography Open Database"}, "values": {"magnetic_order": "ferromagnetic", "kind_of_order_is_decided_in_this_method": false, "net_moment_μB_per_formula_unit": 1.0, "magnetisation_T": 0.096, "site_moments_μB": {"Cr": 0.76}, "list_of_orders": [{"order": "parallel spins", "energy_meV_per_magnetic_atom": 0}, {"order": "spins opposed in none of the Cr–Cr pairs at 3.87 Å, half at 5.48 Å and none at 5.90 Å", "energy_meV_per_magnetic_atom": 0.1}, {"order": "spins opposed in none of the Cr–Cr pairs at 3.87 Å, all at 5.48 Å and none at 5.90 Å", "energy_meV_per_magnetic_atom": 0.1}, {"order": "spins opposed in none of the Cr–Cr pairs at 3.87 Å, none at 5.48 Å and all at 5.90 Å", "energy_meV_per_magnetic_atom": 0.2}, {"order": "spins opposed in all of the Cr–Cr pairs at 3.87 Å, all at 5.48 Å and none at 5.90 Å", "energy_meV_per_magnetic_atom": 0.3}]}, "ground_state": {"method": "r²SCAN+U", "program": "dft", "energy_above_hull_meV_per_atom": 0}, "notes_on_the_results": {"notes": ["By their coarse meshes of k-points, the list's energies can be several meV off.", "The lowest orders that were compared lie within 1 meV per magnetic atom of each other, so in this method the crystal would order only below about 10 K, if at all, unless other pairs of spins couple more strongly.", "The magnetic order is undecided, since the lowest states are too close to rank with confidence. One of them has opposed spins and no net moment, and the values are for another.", "This is the lowest state found from 20 collinear starts. The list's distances and energies, per Cr, are from rougher runs with fewer k-points, on the structure relaxed from parallel spins. With the full k-points, and relaxed only where that promised a gain, the best other state of short period lies 0.1 meV per Cr higher. An order that turns over less often, as with two layers up and two down, lies closer to parallel spins, at +0.1 meV per Cr with the full k-points, but isn't counted as the best other state. The gap depends on the order: in r²SCAN+U and on the same k-points, another state, with opposed spins and no net moment, has a gap that is 0.06 eV wider. In the rougher runs, an opposed order at +0.4 meV per Cr has a gap in r²SCAN+U that is 0.28 eV wider than parallel spins'. The list leaves out further states, from +0.3 up.", "The electrons with a U may settle in several states, and this is the lowest that a search found in this cell.", "In our tests on oxides of tetravalent or pentavalent Cr, so narrow a gap in r²SCAN with a U was typically a quarter of HSE06's. So it may be several times too narrow, though the only one that we could set against measurement was too wide."]}}